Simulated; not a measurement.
{"formula": "CaLa2Cr2Ti2O12", "space_group": "C2", "property": "orbital make-up of the electronic states", "method": {"name": "r²SCAN+U (U = 1 eV on Cr and 1.4 eV on Ti), with Löwdin's projections of the states", "program": "our DFT code", "known_error": "In our tests on eleven compounds of Cr to Ni, VASP's U, which acts on other orbitals than our DFT code's, gave the d states 1 to 9 points more of the valence edge, in one made the lowest empty state another band's, and moved the d states' centre up by up to 0.4 eV and the anion's p down by up to 0.6 in the five where those were compared, while another choice of orbitals often changes a share by 10 to 60% of itself."}, "notes": ["Our DFT code projects the states on free atoms' orbitals, made orthogonal by Löwdin's method, and our own script averages over energy, so counts and shares are approximate.", "A shell's centre is the mean energy of the middle 80% of its filled states, over all its element's atoms, and its marks are the means around their 10% and 90% points. Its count includes its share of the bonds, so a formally empty shell has one too.", "What a shell has below the lowest energy that is counted, as in the 2s bands of N, O and F, is left out, so its count can be short.", "Energies are from the valence-band top, and states are counted down to −12 eV. A shell may have gaps between its marks, so its centre is a mean and needn't be a level. Weight in a distant band can pull a mark far out, and the centre too.", "The U lowers the filled states of the shell that it acts on and raises the empty ones, so these figures depend on its size.", "The shares of the highest filled and the lowest empty state are means over any states that are degenerate with them. Those within 0.3 eV can differ, since a flatter band nearby can outweigh that state.", "The rest of the states lies in shells that aren't named, such as most elements' outer s, or in no orbital, as between the atoms. Most metals' empty p shells aren't projected on, so their neighbours' counts and shares take in part of that weight.", "The empty d shell of Ca is projected on for the shares, and not for the counts.", "The d shells of Ca and La are wide enough to take in part of the neighbours' states, so their weight in the filled states can be too high.", "The f shell of La is empty in the free atom, so its count is mixed in from other states, and its weight in the filled states depends much on the projection.", "The remaining notes are on the crystal's structure and ground state.", "r²SCAN+U can choose the wrong magnetic order, or give one to a crystal that really has none."], "caution": "The crystal's structure or ground state is in some doubt; see the notes after the results.", "values": {"filled_shells": {"La 5d": {"electrons_per_atom": 1.1, "centre_eV": -3.28, "lower_mark_eV": -4.8, "upper_mark_eV": -1.2}, "La 4f": {"electrons_per_atom": 0.2, "centre_eV": -2.19, "lower_mark_eV": -4.2, "upper_mark_eV": -0.7}, "Cr 3d": {"electrons_per_atom": 3.9, "centre_eV": -3.15, "lower_mark_eV": -5.0, "upper_mark_eV": -0.2}, "Ti 3d": {"electrons_per_atom": 1.9, "centre_eV": -3.65, "lower_mark_eV": -5.1, "upper_mark_eV": -1.6}, "O 2p": {"electrons_per_atom": 4.9, "centre_eV": -2.7, "lower_mark_eV": -4.8, "upper_mark_eV": -0.8}}, "shares_within_0.3_eV_of_the_valence_band_top_percent": {"O 2p": 51, "Cr 3d": 41, "Ti 3d": 2, "La 5d": 2, "Ca 3d": 1, "La 4f": 1, "the rest": 3}, "shares_within_0.3_eV_of_the_conduction_band_bottom_percent": {"Cr 3d": 64, "O 2p": 21, "Ti 3d": 11, "La 5d": 2, "the rest": 2}, "shares_of_the_highest_filled_state_percent": {"O 2p": 56, "Cr 3d": 37, "Ti 3d": 1, "La 5d": 1, "La 4f": 1, "the rest": 3}, "shares_of_the_lowest_empty_state_percent": {"Cr 3d": 67, "Ti 3d": 15, "O 2p": 14, "La 5d": 2, "the rest": 2}}, "structure": {"cell": {"a": 7.53, "b": 7.794, "c": 7.57, "beta": 90.04}, "sites": [["Ca", "2a", 0, 0, 0], ["La", "2a", 0, 0.5025, 0], ["La", "2b", 0, 0.9914, 0.5], ["Cr", "4c", 0.2481, 0.7469, 0.7468], ["Ti", "4c", 0.2479, 0.2474, 0.7432], ["O", "4c", 0.0036, 0.7347, 0.7155], ["O", "4c", 0.0049, 0.2585, 0.2032], ["O", "4c", 0.2079, 0.7483, 0.9959], ["O", "4c", 0.2117, 0.2474, 0.4945], ["O", "4c", 0.2236, 0.9987, 0.7602], ["O", "4c", 0.2262, 0.9969, 0.2389]], "relaxed_in": "r²SCAN+U (U = 1 eV on Cr and 1.4 eV on Ti)", "starting_structure": "a calculated one from the Alexandria database"}, "ground_state": {"method": "r²SCAN+U", "program": "our DFT code", "energy_above_hull_meV_per_atom": 97, "magnetic_order": "antiferromagnetic"}, "notes_on_the_results": {"notes": ["The remaining notes are on the crystal's structure and ground state.", "The crystal's relaxation began in space group P1 with 19 atoms in the primitive cell, and ended within 0.03 Å of the higher symmetry of space group C2.", "The electrons with a U may settle in several states, and this is the lowest that a search found in this cell.", "In our tests on oxides of tetravalent or pentavalent Cr, so narrow a gap in r²SCAN with a U was typically a quarter of HSE06's. So it may be several times too narrow, though the only one that we could set against measurement was too wide."]}, "run_times": {"this_property": ["Our DFT code, r²SCAN+U single point with density of states, 2 runs (38 atoms, 4×4×4 k-mesh, 448-point k-mesh for the density of states, spin-polarised): 15 min each on 16 vCPUs (AMD EPYC).", "Of these, the runs added for the analysis of the shells (methods run: r²SCAN+U) used 4.0 vCPU-hours.", "Of these, the runs added for the analysis of the band edges (methods run: r²SCAN+U) used 3.9 vCPU-hours.", "A calculation may also rest on runs that weren't added for it."]}}